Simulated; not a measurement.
{"formula": "BaB2Se4", "space_group": "Cc", "property": "point defect", "of": {"defect": "F on Se's site", "site": ["Se", "4a", 0.105, 0.2191, 0.5301]}, "method": {"name": "r²SCAN+rVV10 supercell at one k-point, searched from several starting structures in PBEsol, corrected for its size, and set against HSE06's band edges", "program": "VASP 6.6.1, with our DFT code for the band edges and the permittivity, and pydefect 0.10.1 for the correction"}, "notes": ["Charges from +1 to −1 were calculated, in a supercell of 56 atoms whose images lie 11.7 Å apart. There, at one mean-value k-point, away from Γ, VASP relaxed 13 defect structures with PBEsol, and then, with r²SCAN+rVV10, the best at each charge that the defect held. A relaxation stops, often at its first step in the second functional, once it is predicted to gain under 4 meV more in the first or 8 meV in the second, and that gain is counted. One that runs out of steps may have up to 50 meV left. The size correction (after Kumagai and Oba) uses a static permittivity of 9.0 to 10.7 by axis. Of three sites it is on the one that is lowest at a charge of +1, by 0.42 and 0.59 eV in PBEsol. Its other charges were started only there, and on another site its levels may differ. Of the four sites that Se has, only three were calculated.", "F₂ is taken as no richer than at 1000 K and 1 bar, and all else is at 0 K.", "The remaining notes are on the crystal's structure and ground state.", "The gap in r²SCAN+rVV10 is typically 20 to 30% too narrow, by our tests."], "caution": "Some of these results are doubtful; see the notes after them.", "structure": {"cell": {"a": 6.927, "b": 16.517, "c": 6.38, "beta": 112.34}, "sites": [["Ba", "4a", 0, 0.1556, 0], ["B", "4a", 0.0821, 0.4798, 0.9101], ["B", "4a", 0.3109, 0.1352, 0.588], ["Se", "4a", 0.105, 0.2191, 0.5301], ["Se", "4a", 0.2712, 0.4854, 0.7311], ["Se", "4a", 0.3088, 0.0475, 0.7906], ["Se", "4a", 0.4904, 0.1399, 0.4133]], "relaxed_in": "r²SCAN+rVV10", "starting_structure": "a guess, made by putting other elements into another crystal's structure, and relaxing or resizing it with learned potentials"}, "values": {"host_band_gap_eV": 2.92, "stable_charges": [1, -1], "further_charges_may_be_stable": true, "transition_levels": [{"charges": "+1/-1", "above_valence_band_eV": 2.44, "below_conduction_band_eV": 0.48}], "formation_energy_with_fermi_level_at_valence_band_top_eV": {"+1": 0.15, "-1": 5.03}, "formation_energy_with_fermi_level_in_mid_gap_eV": 1.61, "growth_for_these_energies": {"favours_the_defect": "most", "chemical_potentials_from_elements_at_0_K_eV": {"F": -4.19, "Se": -0.17}, "in_equilibrium_with": ["solid BSe from our own calculations", "solid Ba₇B₄Se₁₃ from the Materials Project", "solid Ba(BF₄)₂ from the Materials Project"]}}, "ground_state": {"method": "r²SCAN+rVV10", "program": "our DFT code", "energy_above_hull_meV_per_atom": 0, "magnetic_order": "none"}, "notes_on_the_results": {"notes": ["Aligned by the mean electrostatic potential, HSE06's valence-band top lies 0.29 eV below r²SCAN+rVV10's, and its conduction-band bottom 0.24 eV above r²SCAN+rVV10's, whose gap is 2.39 eV with the supercell's settings. Unless it is said below, a deep level stays put while those edges move, so its depth changes by that edge's shift.", "The level (+1/−1) takes more than one electron at once, but there the charge 0 lies 0.05 eV higher with its electron self-trapped (and its self-interaction taken out), so near that a negative U isn't shown.", "At a charge of +1, it has 1 B at 1.37 Å, where Se had 1 B at 1.92 Å, and lies 0.5 Å off the site. At a charge of −1, it has 1 B at 1.46 Å, where Se had 1 B at 1.92 Å (of which 1 B is now 3.40 Å away), and lies 1.9 Å off the site.", "The following capture's numbers are only for information, and aren't settled, since one of its two states is never stable. At a charge of 0 the defect can capture a hole from the valence-band top, which frees 2.49 eV. The atoms then move, by 10.2 amu^½ Å in mass-weighted distance, and give 1.04 eV to phonons, so the emission peaks at 1.46 eV. Of that relaxation, 0.14 eV is the correction for the cell's size, mostly for the ions' polarisation beyond it. The motion and its forces are only those within the cell. By the forces that set off that motion, the phonons' mean energy is 47 meV, and so the Huang–Rhys factor is 22. That makes the band 0.52 eV wide at half its height in the cold, and 0.61 eV at 300 K. The two states' parabolas cross 0.51 eV up, which is the classical barrier to capture without light. Any error in HSE06's gap passes into these energies. This capture is at the level (+1/0), 2.49 eV above the valence-band top and 0.43 eV below the conduction-band bottom. That isn't among the levels above, since the state at a charge of 0 misses being stable by 0.05 eV where it comes nearest. In that state the electron traps itself. 41% of its orbital is on one B, with 27% in all on two Se and 7% on one F nearby. The B's bond to F, of 1.37 Å, lengthens by 0.05 Å, and its 2 bonds to Se, of 1.93 Å, lengthen by between 0.06 and 0.09 Å. The B moves 0.42 Å out of the plane of those three.", "With the Fermi level at the valence-band top, the formation energy is 2.65 eV at a charge of 0. By these runs that charge is never stable.", "Only the nearest neighbours are listed, so longer bonds may be left out. HSE06 often makes so wide a gap too narrow, by a few tenths of an eV or, in the widest, by over 2 eV, so levels may lie further from one edge or both than is given, and one just inside the true gap may be missed. The edges' error also passes into the formation energies of charged states, and of those with a shallow or localised carrier."], "on_the_method": {"known_error": "Twenty donors' levels were 0.15 eV from measured ones on average, but the seven deeper than 0.1 eV were 0.4 off and the worst 1.4; formation energies were 0.5 eV off for Schottky and Frenkel pairs, nearly all in halides, and a like calculation of neutral oxygen vacancies was 0.8 eV off."}}, "run_times": {"this_property": ["Our DFT code, r²SCAN single point, 2 runs (14 atoms): 16 s (32 k-points) and 33 s (120 k-points) on 4 vCPUs (AMD EPYC).", "Our DFT code, r²SCAN single point with band energies (14 atoms, 32 k-points, bands at 80 k-points): 21 s on 16 vCPUs (AMD EPYC).", "Our DFT code, r²SCAN single point with band energies, 2 runs (14 atoms, 32 k-points): 22 s (bands at 15 k-points) and 26 s (bands at 25 k-points) on 4 vCPUs (AMD EPYC).", "Our DFT code, HSE06 single point with band energies (14 atoms, 32 k-points, bands at 3 k-points): 2.9 min on 16 vCPUs (AMD EPYC).", "Our DFT code, r²SCAN single point with band energies (14 atoms, 60 k-points, bands at 4 k-points): 22 s on 4 vCPUs (AMD EPYC).", "Our DFT code, r²SCAN DFPT Γ-point phonons, permittivity and Born charges with their ground state (14 atoms, 48 k-points, further k-points of its own for the field's response): 75 s on 16 vCPUs (AMD EPYC).", "pydefect, finite-size charge corrections, 15 runs: 2 to 3 s each on 4 vCPUs, summing to 33 s.", "Its runs, timed or not, include those on the perfect crystal, and any on an element, but not those behind its hull of competing phases."]}}